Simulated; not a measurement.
{"formula": "Ti2Ge", "space_group": "P-62m", "property": "phonon-limited electrical resistivity", "method": {"name": "Harmonic phonons and their coupling to the electrons by linear response in r²SCAN, without spin–orbit coupling, and then the Boltzmann equation, whose result our own script scales to the converged plasma energy", "program": "dft", "known_error": "In our tests it gave 0.35 to 1.6 times the measured resistivities of 37 compounds, and typically 0.85 times."}, "notes": ["The mesh of phonons stands for a supercell 14 Å wide. The electrons' smearing of 0.4 eV, with which the phonons were calculated, can hide a weak charge-density wave. For the sums over the Fermi surface, the phonons and their coupling were interpolated onto a much denser mesh.", "The resistivity that is given without an axis is the inverse of the conductivity's mean over directions, the mean free path is a mean too, and the plasma energy a root mean square.", "The mean free path isn't scaled to the converged plasma energy, and its convergence with the mesh for the Fermi surface wasn't checked. With an eighth of the points on the mesh for the Fermi surface, the resistivity comes out within 1%, and the wire's differs by under 1%. The full mesh's density of states is within 3% of the converged one. The phonons' own mesh wasn't refined.", "In our tests on 20 superconductors, λ in r²SCAN was typically 1.5 times the value inferred from experiment."], "caution": "Some of these results are doubtful; see the notes after them.", "structure": {"cell": {"a": 6.928, "c": 3.517}, "sites": [["Ti", "3f", 0.4032, 0, 0], ["Ti", "3g", 0.7411, 0, 0.5], ["Ge", "1a", 0, 0, 0], ["Ge", "2d", "1/3", "2/3", 0.5]], "relaxed_in": "r²SCAN", "starting_structure": "a calculated one from the Alexandria database"}, "values": {"resistivity_300K_microohm_cm": 36, "resistivity_by_axis_300K_microohm_cm": {"a": 92, "c": 16}, "resistivity_rise_300K_percent_per_K": 0.39, "resistivity_77K_microohm_cm": 3.7, "resistivity_of_8nm_wire_along_best_of_three_axes_300K_microohm_cm": 22, "current_weighted_mean_free_path_300K_nm": 6.8, "drude_lifetime_300K_fs": 19, "electronic_thermal_conductivity_by_wiedemann_franz_300K_W_per_m_K": 20, "plasma_energy_eV": 2.7, "plasma_energy_by_axis_eV": {"a": 1.6, "c": 4.0}, "root_mean_square_fermi_speed_1e6_m_per_s": 0.29, "states_of_both_spins_at_fermi_level_per_eV_per_atom": 0.52, "electron_phonon_coupling_lambda": 0.23, "transport_electron_phonon_coupling": 0.23, "phonon_energy_below_which_half_of_the_transport_coupling_lies_meV": 27, "phonon_energy_below_which_half_of_the_resistivity_at_77K_lies_meV": 17}, "ground_state": {"method": "r²SCAN", "program": "dft", "energy_above_hull_meV_per_atom": 0, "magnetic_order": "none"}, "notes_on_the_results": {"notes": ["The density of states is averaged over much less than 0.1 eV, and a mean over that range differs from it.", "In μΩ cm, the resistivity is 1207 times the transport coupling, λ_tr, over the square of the plasma energy in eV, times 0.91 for how fully 300 K excites the phonons, and times 0.98 for the rest: the current favours the states that scatter least, and the bands change within kT of the Fermi level. The rise with temperature and the value at 77 K are by Ziman's formula, which at 77 K lay 10 to 80% above the full Boltzmann equation in our tests.", "The wire is a square one along c, the best of three directions at right angles, whose walls scatter every electron diffusely. Wires in other directions may differ: in our two tests on cubic metals, they gave up to 7% more in NiAl, and about twice as much in ReO₃."]}, "run_times": {"this_property": ["r²SCAN single point, 2 runs (9 atoms): 5 s (112 k-points) and 25 s (686 k-points) on 4 vCPUs (Intel Xeon).", "r²SCAN relaxation (9 atoms, 396 k-points, 3 steps): 13 s on 4 vCPUs (Intel Xeon 6975P-C).", "r²SCAN DFPT electron–phonon coupling with its ground state, Boltzmann resistivity and Eliashberg equations (9 atoms, 128 k-points, 16-point q-mesh, 3,456-point fine k- and q-mesh): 9.8 min on 60 vCPUs (Intel Xeon).", "Together these used 9.9 vCPU-hours."]}}